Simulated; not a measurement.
{"formula": "NbN", "space_group": "P-6m2", "property": "Bader charges", "method": {"name": "r²SCAN, with Bader's analysis of the density", "program": "our DFT code", "known_error": "In our tests on over 100 crystals, our DFT code's and VASP's mean charges of an element differed by 0.01 e in the median, and by about 0.3 e at most, in perchlorates, where our DFT code's match a calculation with all the electrons."}, "notes": ["A Bader charge is not an oxidation state: in a salt it's usually smaller, and in an alloy it also counts how the atoms share the space.", "Our own script averages the atoms' charges, and gives any maximum of the density on a bond between two like atoms of a non-metal or metalloid to those atoms.", "Electrons between the atoms, as in an electride, count as an atom's unless the density has a maximum there.", "The remaining notes are on the crystal's structure and ground state.", "A real form can lie above another if it is made at high pressure or temperature. DFT can also misrank two forms, as r²SCAN puts rutile above anatase, and hcp Co above bcc."], "structure": {"cell": {"a": 2.953, "c": 2.877}, "sites": [["Nb", "1a", 0, 0, 0], ["N", "1d", "1/3", "2/3", 0.5]], "relaxed_in": "r²SCAN", "starting_structure": "a calculated one from the Materials Project"}, "values": {"mean_charges_e": {"Nb": 1.59, "N": -1.59}, "mean_basin_volumes_Å3": {"Nb": 11.6, "N": 10.2}}, "ground_state": {"method": "r²SCAN", "program": "our DFT code", "energy_above_hull_meV_per_atom": 6, "magnetic_order": "none"}, "notes_on_the_results": {"notes": ["The remaining notes are on the crystal's structure and ground state.", "The crystal lies 6 meV per atom above another structure of this formula, one built by analogy with a form of TaN, in space group P-62m."]}, "run_times": {"this_property": ["Our DFT code, r²SCAN single point with Bader charges (2 atoms, 11,132 k-points): 15 s on 4 vCPUs (AMD EPYC)."]}}